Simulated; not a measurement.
{"formula": "ZrO2", "space_group": "P2_1/c", "property": "point defect", "of": {"defect": "Zr vacancy"}, "method": {"name": "r²SCAN supercell at one k-point, searched from several starting structures in PBEsol, corrected for its size, and set against HSE06's band edges", "program": "VASP 6.6.1, with our DFT code for the band edges and the permittivity, our DFT code for the search for higher spins, and pydefect 0.10.1 for the correction"}, "notes": ["Charges from +4 to −4 were calculated, in a supercell of 72 atoms whose images lie 9.6 Å apart. There, at one mean-value k-point, away from Γ, VASP relaxed 97 defect structures with PBEsol, and then, with r²SCAN, the best at each charge that the defect held. A relaxation stops, often at its first step in the second functional, once it is predicted to gain under 4 meV more in the first or 8 meV in the second, and that gain is counted. One that runs out of steps may have up to 50 meV left. The size correction (after Kumagai and Oba) uses a static permittivity of 17 to 23 by axis.", "At a charge of −2 or above, the vacancy's holes can bond the anions around it in many ways. So further starting structures brought those anions together, or moved one towards the empty site. The most promising new structures, if any, were also relaxed in r²SCAN, and count where it finds them clearly lower. A still lower one isn't ruled out.", "The remaining notes are on the crystal's structure and ground state.", "The gap in r²SCAN is typically 20 to 30% too narrow, by our tests."], "caution": "Some of these results are doubtful; see the notes after them.", "values": {"host_band_gap_eV": 5.21, "stable_charges": null, "transition_levels": [{"charges": "+4/+2", "above_valence_band_eV": null, "below_conduction_band_eV": null}, {"charges": "+2/+1", "above_valence_band_eV": null, "below_conduction_band_eV": null}, {"charges": "+1/0", "above_valence_band_eV": 0.93, "below_conduction_band_eV": 4.27}, {"charges": "0/-1", "above_valence_band_eV": null, "below_conduction_band_eV": null}, {"charges": "-1/-2", "above_valence_band_eV": null, "below_conduction_band_eV": null}, {"charges": "-2/-4", "above_valence_band_eV": null, "below_conduction_band_eV": null}], "formation_energy_with_fermi_level_at_valence_band_top_eV": {"+4": null, "+3": 4.06, "+2": null, "+1": 5.24, "0": 6.17, "-1": 8.03, "-2": null, "-4": 13.7}, "formation_energy_with_fermi_level_in_mid_gap_eV": 3.29, "growth_for_these_energies": {"favours_the_defect": "most", "chemical_potentials_from_elements_at_0_K_eV": {"Zr": -9.03}, "in_equilibrium_with": ["O₂ gas at 1000 K and 1 bar"]}, "opposite_growth": {"chemical_potentials_from_elements_at_0_K_eV": {"Zr": -0.4}, "in_equilibrium_with": ["solid ZrO (structure by analogy)"], "adds_to_formation_energy_eV": 8.63}, "unpaired_electrons": {"+4": 2, "+2": null, "+1": 1, "0": 0, "-1": 1, "-2": 0, "-4": 0}}, "structure": {"cell": {"a": 5.154, "b": 5.226, "c": 5.331, "beta": 99.41}, "sites": [["Zr", "4e", 0.2239, 0.0421, 0.2903], ["O", "4e", 0.0503, 0.7573, 0.0222], ["O", "4e", 0.4311, 0.1671, 0.6554]], "relaxed_in": "r²SCAN", "starting_structure": "a calculated one from the Open Quantum Materials Database"}, "ground_state": {"method": "r²SCAN", "program": "our DFT code", "energy_above_hull_meV_per_atom": 0, "magnetic_order": "none"}, "notes_on_the_results": {"notes": ["Aligned by the mean electrostatic potential, HSE06's valence-band top lies 0.70 eV below r²SCAN's, and its conduction-band bottom 0.36 eV above r²SCAN's, whose gap is 4.15 eV with the supercell's settings. Unless it is said below, a deep level stays put while those edges move, so its depth changes by that edge's shift.", "At a charge of −4, its 7 nearest O (at first 2.05 to 2.27 Å away) move about 0.2 Å outwards. At a charge of −1, with one unpaired electron and 85% of the atoms' spin on two O, one O atom nearby moves 1.0 Å, and then has 1 O at 1.35 Å, while one other O atom moves 0.7 Å. At a charge of 0, one O atom nearby moves 1.6 Å towards the site, and then has 2 O at 1.44 to 1.48 Å. At a charge of +1, with one unpaired electron and 70% of the atoms' spin on two O, one O atom nearby moves 1.7 Å towards the site, and then has 2 O at 1.33 to 1.40 Å. At a charge of +4, with two unpaired electrons and 85% of the atoms' spin on five O, one O atom nearby moves 2.9 Å, into the empty site, and then has 2 O at 1.36 Å, while one other O atom moves 2.8 Å, and 5 atoms have between them formed 3 O–O bonds of 1.36 Å.", "At a charge of +2 it or the atoms near it can rearrange, but the best such structure that was found seems to miss being stable by 0.52 eV (which isn't settled) where it comes nearest: one O atom nearby moves 2.1 Å, into the empty site, and then has 2 O at 1.35 to 1.40 Å.", "Where a closed shell's last filled and first empty orbitals lay close in energy and were at least partly localised, our DFT code relaxed it in r²SCAN both without spin and as a triplet. For the charge of +4, where they lay 0.39 eV apart, the triplet was then relaxed in VASP too, and there it lies 0.67 eV lower than the closed shell, and so takes its place. For the charge of +2, where they lay 0.02 eV apart, the triplet puts a hole into the valence band, and so isn't counted as a state of the defect; its total energy is 0.32 eV lower than the closed shell's. With the true, wider gap the defect might hold such a triplet, so the spin at +2 is unsure in r²SCAN. No state with opposed spins and no net moment was sought.", "For the charge of +2 the higher spin is passed over only for how its spread carriers are counted. With the true, wider gap the defect might hold them otherwise than in r²SCAN, and that spin might then be the lower. So the energy at a charge of +2 turns on that, and isn't settled.", "The following capture's numbers are only for information, and aren't settled, since the energy of one of its two charges isn't. At a charge of −1 the defect can capture an electron from the conduction-band bottom, which frees 3.21 eV. The atoms then move, by 2.7 amu^½ Å in mass-weighted distance, and give 1.34 eV to phonons, so the emission peaks at 1.87 eV. Of that relaxation, 0.34 eV is the correction for the cell's size, mostly for the ions' polarisation beyond it. The motion and its forces are only those within the cell. By the forces that set off that motion, the phonons' mean energy is 83 meV, and so the Huang–Rhys factor is 16. That makes the band 0.79 eV wide at half its height in the cold, and 0.82 eV at 300 K. The two states' parabolas cross 0.65 eV up, which is the classical barrier to capture without light. Any error in HSE06's gap passes into these energies. This capture is at the level (−1/−2), 2.00 eV above the valence-band top and 3.21 eV below the conduction-band bottom. That isn't among the levels above, since the state at a charge of −2 seems to miss being stable by 0.10 eV (which isn't settled) where it comes nearest. In that state, its 7 nearest O (at first 2.05 to 2.27 Å away) move by up to 0.3 Å outwards and 0.1 Å inwards, and two O have formed a bond of 1.48 Å.", "This method gives each carrier all of its band edge's move from r²SCAN to HSE06, or none of it, though a carrier may really take a part. Carriers that several atoms near the defect share are given none, which may leave the calculated state too low at a charge of +4, +3, +2 and +1. So the energy at a charge of +4 or +2 turns on that, and isn't settled. That leaves the list of stable charges and the levels (+4/+1), (0/−1) and (−1/−4) unsettled.", "The closed shell at a charge of +2 came out unstable beside a stable open one, from whose structure it wasn't started. So a lower form or spin of it may have been missed, and its energy and levels aren't settled. The closed shell at a charge of −2 came out unstable beside a stable open one, from whose structure it wasn't started. So a lower form or spin of it may have been missed, and its energy and levels aren't settled.", "These numbers aren't settled, and are only for information. The charges that came out stable are +4, +1, 0, −1 and −4. With the Fermi level at the valence-band top, the formation energy came out at 3.28 eV at a charge of +4, 5.11 eV at +2 and 10.02 eV at −2. Counted from the valence-band top, the runs put the level (+4/+1) at 0.65 eV, the level (0/−1) at 1.85 eV and the level (−1/−4) at 1.89 eV.", "With the Fermi level at the valence-band top, the formation energy is 11.91 eV at a charge of −3. By these runs that charge is never stable.", "O₂ is taken as no richer than at 1000 K and 1 bar, and all else is at 0 K. With the Fermi level less than 1.78 eV below the conduction-band bottom its energy is below zero, so it would form until it had pushed the Fermi level back.", "The size correction reaches 2.9 eV, so the energy at a charge of −4 is less sure. By this method, the last hole at a charge of +2 is bound hardly more deeply, if at all, than one that traps itself in the perfect crystal, which gains 0.36 eV with its self-interaction avoided. So it may belong or pass to the host, and that charge may not be stable. Each charge's spin was chosen at a k-point that splits degenerate levels, and in PBEsol unless another came close there or a triplet was run as above, so a higher one may be the true one. Only the nearest neighbours are listed, so longer bonds may be left out. HSE06 often makes so wide a gap too narrow, by a few tenths of an eV or, in the widest, by over 2 eV, so levels may lie further from one edge or both than is given, and one just inside the true gap may be missed. The edges' error also passes into the formation energies of charged states, and of those with a shallow or localised carrier.", "The remaining notes are on the crystal's structure and ground state.", "The crystal's relaxation moved far from the starting structure."], "on_the_method": {"known_error": "This sort of defect wasn't checked systematically, but donors' levels deeper than 0.1 eV were 0.4 eV from measured ones on average, and anion vacancies' 0.6 eV; formation energies were 0.5 eV off for Schottky and Frenkel pairs, nearly all in halides, and a like calculation of neutral oxygen vacancies was 0.8 eV off."}}, "run_times": {"this_property": ["Our DFT code, r²SCAN single point (12 atoms, 72 k-points): 22 s on 4 vCPUs (Intel Xeon).", "Our DFT code, HSE06 single point with band energies (12 atoms, 40 k-points, bands at 3 k-points): 31 s on 16 vCPUs (AMD EPYC).", "Our DFT code, r²SCAN single point with band energies (12 atoms, 126 k-points, bands at 4 k-points): 12 s on 4 vCPUs (Intel Xeon).", "Our DFT code, r²SCAN DFPT Γ-point phonons, permittivity and Born charges with their ground state (12 atoms, 72 k-points, further k-points of its own for the field's response): 23 s on 16 vCPUs (AMD EPYC).", "pydefect, finite-size charge corrections, 100 runs: 2 to 4 s each on 4 vCPUs, summing to 4.7 min.", "Our DFT code, r²SCAN relaxation of a supercell's atoms, to compare its spins, 4 runs (71 atoms, 1 k-point): from 46 s (3 steps) to 15 min (spin-polarised, 23 steps) on 4 vCPUs (Intel Xeon), summing to 21 min.", "Its runs, timed or not, include those on the perfect crystal, and any on an element, but not those behind its hull of competing phases."]}}